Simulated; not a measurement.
{"formula": "BiSb3O9", "space_group": "P2_1/m", "property": "point defect", "of": {"defect": "W on Sb's site", "site": ["Sb", "2a", 0, 0, 0]}, "method": {"name": "DD-RSH-CAM supercell at one k-point, with the atoms held where r²SCAN left them after a search in PBEsol, and corrected for its size", "program": "Our DFT code for the hybrid's energies, with VASP 6.6.1 for the search and the defect's orbitals, our DFT code for the band gap and the permittivities, and pydefect 0.10.1 for the correction", "known_error": "Seventeen donors' levels were 0.19 eV from measured ones on average, but the six deeper than 0.1 eV were 0.4 off and the worst 1.7. Those checks against measurement, and any on this hybrid's levels in the notes, took its energies from VASP, and weren't repeated with our DFT code's, which are used here."}, "notes": ["Charges from +1 to −1 were calculated, in a supercell of 104 atoms whose images lie 11.0 Å apart. There, at one mean-value k-point, away from Γ, VASP relaxed twelve defect structures with PBEsol, and then, with r²SCAN, the best at each charge that the defect held. A relaxation stops, often at its first step in the second functional, once it is predicted to gain under 4 meV more in the first or 8 meV in the second, and that gain is counted. One that runs out of steps may have up to 50 meV left. The size correction (after Kumagai and Oba) uses a static permittivity of 15 to 25 by axis. Of two sites it is on the one that is lowest at a charge of +1, by 0.41 eV in PBEsol. Its other charges were started only there, and on another site its levels may differ.", "Each charge's spin was chosen at a k-point that splits degenerate levels, and in PBEsol unless another came close there, so a higher one may be the true one. Only the nearest neighbours are listed, so longer bonds may be left out.", "In our tests on nine oxides of Zn, Cd or main-group metals, DD-RSH-CAM's gap was always wider than the measured one, by 0.7 eV on average. So this gap may be too wide, and levels may lie nearer one edge or both than is given.", "Spin–orbit coupling is left out, though it is strong in the 5d shell of W, so any level or spin that involves that shell is less sure."], "caution": "Some of these results are doubtful; see the notes after them.", "values": {"host_band_gap_eV": 4.76, "stable_charges": [1, 0, -1], "transition_levels": [{"charges": "+1/0", "above_valence_band_eV": 3.95, "below_conduction_band_eV": 0.8}, {"charges": "0/-1", "above_valence_band_eV": 4.54, "below_conduction_band_eV": 0.22}]}, "structure": {"cell": {"a": 5.456, "b": 7.516, "c": 8.077, "beta": 93.85}, "sites": [["Bi", "2e", 0.0461, 0.25, 0.4316], ["Sb", "2a", 0, 0, 0], ["Sb", "4f", 0.4704, 0.0052, 0.6993], ["O", "2e", 0.1052, 0.25, 0.9909], ["O", "2e", 0.3519, 0.25, 0.6628], ["O", "2e", 0.4204, 0.25, 0.3072], ["O", "4f", 0.1514, 0.5555, 0.7826], ["O", "4f", 0.272, 0.5352, 0.4717], ["O", "4f", 0.3161, 0.5615, 0.1155]], "relaxed_in": "r²SCAN", "starting_structure": "a calculated one from the Alexandria database"}, "ground_state": {"method": "r²SCAN", "program": "our DFT code", "energy_above_hull_meV_per_atom": 2, "magnetic_order": "none"}, "notes_on_the_results": {"notes": ["VASP then ran DD-RSH-CAM on three of the defect's structures and on the perfect cell, with the atoms held. Those are the states that were stable in r²SCAN or might become so, with any other spin that lay lowest in PBEsol but that neither of the two could hold, and the hybrid hasn't tested any other charge. The valence-band top is the perfect cell's highest level, moved by r²SCAN's step from its k-point to the true top, and the gap of 4.8 eV is DD-RSH-CAM's by our DFT code. These values leave out spin–orbit coupling, which narrows the ground state's gap by 0.05 eV. DD-RSH-CAM's share of exact exchange falls from 100% at short range to 22% at long range, which is the inverse of the crystal's electronic permittivity, and is half way between at 0.3 Å. Our DFT code then ran each of VASP's DD-RSH-CAM supercells again, with its own PAW files, starting from VASP's spins, and sought no other spin. The hybrid's energies and forces, the potentials for its size corrections and the perfect cell's levels are all our DFT code's. VASP's runs give only the shapes and heights of the defect's orbitals, which decide whether a state counts, and the atoms' shares of the spin.", "As the Fermi level rises through the gap, the defect's charge goes from +1 to 0, then −1. (+1/0) lies 3.95 eV above the valence-band top and 0.80 eV below the conduction-band bottom. (0/−1) lies 4.54 eV above the valence-band top and 0.22 eV below the conduction-band bottom.", "Counting from the valence-band top, the study from r²SCAN's energies, in HSE06's gap of 3.7 eV, has (+1/0) at 3.07 eV; (0/−1) unsettled at 3.68 eV. That puts (+1/0) 0.61 eV below HSE06's conduction-band bottom. That study's energy at a charge of 0 isn't plain r²SCAN's, whose self-interaction tends to spread a carrier. The trapped electron's energy is taken from its orbital, as calculated in the same structure without that carrier. That study's figures are by VASP.", "At a charge of +1, it has 6 O at 1.89 to 1.99 Å, where Sb had 6 O at 1.96 to 2.03 Å. At a charge of 0, with one unpaired electron and 80% of the atoms' spin on one W, it has 6 O at 1.89 to 2.04 Å, where Sb had 6 O at 1.96 to 2.03 Å. At a charge of −1, it has 6 O at 1.79 to 2.06 Å, where Sb had 6 O at 1.96 to 2.03 Å.", "At a charge of −1, DD-RSH-CAM leaves a force of 2.2 eV/Å, net of any in the perfect cell, on an atom, so that state might gain up to some tenths of an eV by relaxing. With self-interaction taken out, the study in r²SCAN traps an electron 0.61 eV from the conduction-band bottom, at a charge of 0. Methods can differ by half an eV or more on such a carrier, even on one structure.", "Where W has a partly filled d or f shell, its levels are less sure, since its structures and spins come from semilocal functionals, and a hybrid too can misplace such a shell. At a charge of −1 the extra electrons spread widely from each of the search's usual starting structures that settled in PBEsol, whose conduction band lies too low. So four distorted starting structures were relaxed again at a k-point where that band lies 0.18 eV higher. The lowest structure that kept those electrons localised was relaxed in r²SCAN at the usual k-point, and kept them there too.", "The remaining notes are on the crystal's structure and ground state.", "Without spin–orbit coupling, a wide gap in r²SCAN of an oxide of Bi is typically within about 10% of the measured edge of absorption."]}, "run_times": {"this_property": ["Our DFT code, r²SCAN DFPT permittivity and Born charges with their ground state (26 atoms, 48 k-points, further k-points of its own for the field's response): 24 s on 16 vCPUs (AMD EPYC).", "Our DFT code, RPA@r²SCAN dielectric matrix at one q-point with its ground state (26 atoms, 2 k-points, 1,379 empty bands, 150 eV screening cutoff): 48 s on 16 vCPUs (AMD EPYC).", "Our DFT code, DD-RSH-CAM single point (26 atoms, 36 k-points): 2.5 min on 16 vCPUs (AMD EPYC).", "Our DFT code, DD-RSH-CAM's screened stand-in single point with band energies (26 atoms, 36 k-points, bands at 3 k-points): 3.6 min on 16 vCPUs (AMD EPYC).", "Our DFT code, HSE06 single point with band energies (26 atoms, 36 k-points, bands at 3 k-points): 3.5 min on 16 vCPUs (AMD EPYC).", "Our DFT code, r²SCAN single point with band energies (26 atoms, 72 k-points, bands at 4 k-points): 11 s on 16 vCPUs (AMD EPYC).", "Our DFT code, r²SCAN DFPT Γ-point phonons, permittivity and Born charges with their ground state (26 atoms, 48 k-points, further k-points of its own for the field's response): 89 s on 16 vCPUs (AMD EPYC).", "pydefect, finite-size charge corrections, 24 runs: 2 to 5 s each on 4 vCPUs, summing to 74 s.", "Our DFT code, DD-RSH-CAM single point of a supercell, 4 runs (104 atoms, 1 k-point): from 10 min (spin-polarised) to 16 min on 4 vCPUs (Intel Xeon), summing to 57 min.", "Its runs, timed or not, include those on the perfect crystal, and the semilocal search for the defect's structures."]}}